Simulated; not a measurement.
{"reaction": "La(NEtMe)3 → La(NHMe)(NEtMe)2 + C2H4", "what": "Loss of an alkene from NEtMe in tris(ethylmethylamido)lanthanum, in the gas", "ligands": {"NEtMe": "ethylmethylamido", "NHMe": "methylamido"}, "about": "Each species is calculated as one uncharged molecule in vacuum, in its lowest form found, whatever its form in a real solid, liquid or vapour. Molecules are chosen to fill series, and some have never been made.", "series": ["Loss of an alkene from NEtMe in M(NEtMe)3, in the gas", "Loss of an alkene from X in LaX3, in the gas"], "method": {"program": "The DFT code, in Gaussian basis sets, with all electrons and scalar relativity (X2C).", "structures": "Shapes, conformers and spins were searched with the learned potential OrbMol-v2. The lowest few of each spin were then relaxed in PBE0-D3(BJ), which also gave the harmonic vibrations. That used x2c-TZVPPall on C and H, and the energies' basis on other atoms.", "energies": "Single points on those structures, each with a search for lower electronic states, in x2c-TZVPPall (quadruple zeta from K on) with added diffuse functions, and with no counterpoise correction. Open shells are unrestricted, and so is a singlet where that lowers it. Each species has the spin that is lowest in ωB97M-V, which is the main method. ωB97M(2) is a double hybrid.", "CCSD(T)": "On restricted Hartree–Fock orbitals, in x2c-TZVPPall, plus MP2's change on going to x2c-QZVPPall with added diffuse functions. Hf to Hg instead have cc-pwCVTZ-PP and cc-pwCVQZ-PP, with core potentials. The valence is correlated, with any shells just under it, and the rest is frozen. It isn't extrapolated to a complete basis.", "thermal_terms": "An ideal gas at 1 bar, of rigid rotors with PBE0-D3(BJ)'s unscaled harmonic vibrations. The entropy of modes under about 100 cm⁻¹ is damped by Grimme's formula. Only one conformer counts, so entropies and free energies of floppy molecules are rough. All the methods share these terms, and the spin–orbit shift.", "charges_and_bond_orders": "Intrinsic charges and spin populations come from the DFT code's own form of intrinsic atomic orbitals, and bond orders are Wiberg–Mayer indices in similar orbitals.", "spin_orbit_coupling": "Its shift is that of self-consistent two-component PBE0, in a triple-zeta basis with spin–orbit core potentials on heavy atoms. A light degenerate radical has its first-order lowering instead, and a free F, Cl or Br atom has its hydride's shift plus that lowering (an atom's from the DFT code's built-in PBE atom)."}, "check_against_measurements": "This kind of step is unchecked, as the check had no such case. On 16 measured enthalpies of reductive elimination (of H2, CH4, SiH4 or a halogen, mostly from groups 13 and 14), ωB97M-V is off by a mean of 11 kJ/mol (3.7%), and passes the marks that were set beforehand.", "check_of_the_search": "Of 139 random reactions that were searched again, with 2.5 times the effort and other random starts, 0 of 263 species and 2 of 32 saddles came out over 4 kJ/mol lower. The largest fall in a barrier was 41 kJ/mol (13%). The reaction enthalpies moved by a mean of 0.1 kJ/mol (0.04%). That leaves out 1 whose repeat hadn't ended.", "products_less_reactants": {"enthalpy_at_298_K_kJ_per_mol": {"ωB97M-V": 83.4, "PBE0-D3(BJ)": 96.6, "r²SCAN-D4": 91.2, "ωB97M(2)": 85.0, "CCSD(T)": 79.5}, "agreement": "The 5 values agree on its sign. They span 17 kJ/mol, or 21% of ωB97M-V's.", "its_parts_kJ_per_mol": {"ωB97M-V electronic energy": 91.6, "spin–orbit shift": 0.0, "PBE0-D3(BJ) zero-point energy": -11.7, "heating to 298 K": 3.4}, "PBE0-D3(BJ)_entropy_at_298_K_J_per_mol_K": 170, "ωB97M-V_Gibbs_energy_at_1_bar_kJ_per_mol": {"298 K": 33, "500 K": -4, "700 K": -40}, "D3(BJ)_dispersion's_part_of_PBE0's_value_kJ_per_mol": 18.6}, "barrier": {"path": "One step, in the reactant's spin, in which a hydrogen moves from the alkyl group's second carbon to the ligand's donor atom, whose bond to that group breaks. No other mechanism was searched, and one may be faster.", "no_result": "In 32 tries the learned potential OrbMol-v2 found no saddle point that joins these reactants and products. That doesn't show that there is none."}, "species": [{"species": "La(NEtMe)3", "name": "tris(ethylmethylamido)lanthanum", "formula": "C9H24LaN3", "spin": "singlet", "starts_relaxed": {"by the learned potential": 56, "by DFT, until clearly higher": 2}, "in_PBE0-D3(BJ)": {"bonds_to_the_centre": [{"ligand": "NEtMe", "count": 2, "distances_Å": {"La–N": 2.285}, "bond_order": 0.94, "relaxed_force_constant_N_per_m": 172, "ligand's_intrinsic_charge_e": -0.36}, {"ligand": "NEtMe", "count": 1, "distances_Å": {"La–N": 2.275}, "bond_order": 0.97, "relaxed_force_constant_N_per_m": 181, "ligand's_intrinsic_charge_e": -0.34}], "angles_degrees": {"N–La–N": [110, 113, 114]}, "centre's_charge_e": {"intrinsic": 1.05, "Bader": 1.98}, "dipole_moment_D": 2.89, "highest_filled_level_eV": -5.24, "orbital_gap_eV": 4.15, "zero_point_energy_kJ_per_mol": 855.2, "entropy_at_298_K_J_per_mol_K": 615, "strongest_harmonic_infrared_bands_[cm⁻¹,km/mol]": [[1254, 219], [2918, 414], [2927, 304], [2934, 441], [2965, 268]], "atoms_Å": "La 0.000 0.000 0.000; C -2.298 0.456 2.276; C -2.614 -0.931 1.738; N -1.799 -1.271 0.606; C -2.180 -2.536 0.040; H -2.918 0.696 3.140; H -1.255 0.544 2.604; H -2.497 1.225 1.519; H -3.687 -0.964 1.474; H -2.495 -1.663 2.557; H -3.224 -2.543 -0.317; H -1.545 -2.791 -0.814; H -2.091 -3.364 0.763; C 3.278 -0.691 -1.612; C 2.136 -1.087 -2.526; N 0.855 -0.750 -1.970; C -0.217 -1.089 -2.867; H 3.169 -1.149 -0.626; H 4.238 -1.003 -2.026; H 3.311 0.392 -1.475; H 2.276 -0.597 -3.506; H 2.197 -2.170 -2.734; H -0.245 -2.161 -3.123; H -1.199 -0.859 -2.420; H -0.172 -0.536 -3.819; C 1.021 -1.645 3.151; C 1.874 -0.417 2.901; N 1.557 0.214 1.651; C 2.456 1.293 1.353; H -0.043 -1.397 3.171; H 1.172 -2.389 2.365; H 1.272 -2.110 4.106; H 1.754 0.286 3.745; H 2.938 -0.715 2.923; H 2.426 2.103 2.101; H 2.209 1.762 0.384; H 3.507 0.973 1.267"}}, {"species": "La(NHMe)(NEtMe)2", "name": "bis(ethylmethylamido)(methylamido)lanthanum", "formula": "C7H20LaN3", "spin": "singlet", "starts_relaxed": {"by the learned potential": 56, "by DFT, until clearly higher": 2}, "in_PBE0-D3(BJ)": {"bonds_to_the_centre": [{"ligand": "NHMe", "count": 1, "distances_Å": {"La–N": 2.272}, "bond_order": 1.04, "relaxed_force_constant_N_per_m": 181, "ligand's_intrinsic_charge_e": -0.36}, {"ligand": "NEtMe", "count": 2, "distances_Å": {"La–N": 2.292}, "bond_order": 0.95, "relaxed_force_constant_N_per_m": 170, "ligand's_intrinsic_charge_e": -0.37}], "angles_degrees": {"N–La–N": [117, 126]}, "centre's_charge_e": {"intrinsic": 1.09, "Bader": 2.0}, "dipole_moment_D": 0.33, "highest_filled_level_eV": -5.28, "orbital_gap_eV": 4.21, "zero_point_energy_kJ_per_mol": 709.3, "entropy_at_298_K_J_per_mol_K": 567, "strongest_harmonic_infrared_bands_[cm⁻¹,km/mol]": [[1116, 136], [1252, 239], [2923, 233], [2935, 565], [2975, 164]], "atoms_Å": "La 0.000 0.000 0.000; C 0.418 -1.300 -3.235; N 0.852 -0.783 -1.955; H -0.675 -1.306 -3.289; H 0.765 -0.696 -4.085; H 0.744 -2.332 -3.420; H 1.869 -0.765 -1.942; C 3.514 0.244 0.229; C 2.943 0.794 1.522; N 1.507 0.748 1.557; C 1.008 1.274 2.799; H 3.233 -0.804 0.086; H 4.603 0.291 0.230; H 3.163 0.817 -0.635; H 3.373 0.228 2.368; H 3.304 1.829 1.655; H 1.296 2.325 2.964; H -0.087 1.240 2.832; H 1.367 0.709 3.676; C -2.824 1.138 2.332; C -3.336 0.492 1.063; N -2.280 0.054 0.192; C -2.828 -0.560 -0.990; H -3.650 1.471 2.962; H -2.226 0.434 2.917; H -2.206 2.012 2.109; H -3.991 -0.355 1.335; H -3.996 1.208 0.540; H -3.444 -1.447 -0.767; H -3.459 0.125 -1.580; H -2.031 -0.905 -1.668"}}, {"species": "C2H4", "name": "ethylene", "formula": "C2H4", "smiles": "C=C", "spin": "singlet"}], "run_times": ["search over shapes, conformers and spins, with the learned potential OrbMol-v2, 3 runs (6 to 37 atoms): 14 to 463 s each on 4 vCPUs (AMD EPYC).", "PBE0-D3(BJ) relaxations and vibrations, in the DFT code, 2 runs (31 to 37 atoms): 770 to 1,052 s each on 16 vCPUs (Intel Xeon).", "single points in four functionals, with PBE0's charges and bond orders, in the DFT code, 2 runs (31 to 37 atoms): 251 to 497 s each on 16 vCPUs (AMD EPYC).", "PBE0-D3(BJ) relaxations and vibrations, in the DFT code (6 atoms): 10 s on 4 vCPUs (AMD EPYC).", "single points in four functionals, with PBE0's charges and bond orders, in the DFT code (6 atoms): 17 s on 4 vCPUs (AMD EPYC).", "PBE0 single points without and with spin–orbit coupling, in the DFT code, 2 runs (31 to 37 atoms): 23 to 43 s each on 16 vCPUs (AMD EPYC, Intel Xeon).", "CCSD(T) in a triple-zeta basis, and MP2 in a quadruple-zeta one, in the DFT code, 2 runs (31 to 37 atoms): 60 to 92 s each on one H200.", "PBE0 single points without and with spin–orbit coupling, in the DFT code (6 atoms): 3 s on 4 vCPUs (AMD EPYC).", "CCSD(T) in a triple-zeta basis, and MP2 in a quadruple-zeta one, in the DFT code (6 atoms): 5 s on 4 vCPUs (AMD EPYC).", "search for the saddle point, with the learned potential OrbMol-v2 (37 atoms): 1,205 s on 4 vCPUs (AMD EPYC)."]}